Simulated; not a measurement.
{"title": "an adsorbed IrCl₃ taking Cl from the terrace, and leaving as IrCl₄, on Ir(111) with 1 Cl on the cell's terrace", "sort": "a metal adatom's uptake of a ligand, and its desorption", "process": "chemical etching, by neutral molecules or atoms in a vacuum, with no ions, light or solvent", "equation": "*IrCl₃ + *Cl → IrCl₄(g)", "notation": "A star marks an atom or group that is bound to the metal, and (g) one molecule in the gas. The adatom is written with every ligand that touches it, whether or not that also touches the terrace.", "surface": "Ir(111), with one Ir adatom as *IrCl₃, and 1 further Cl on the terrace in each cell (1.0 per nm²). A learned potential relaxed 240 arrangements, and DFT 3 of the lowest that have just those ligands on the adatom, a further Cl near it and a whole terrace. The lowest that kept those ligands and the terrace in DFT is used, and another form may be lower.", "series": [{"series": "A metal's adatom takes a ligand from the terrace and desorbs (the element that it takes: Cl; the atoms of that element that it already has: 3; its other ligands, which are O atoms: 0; the atoms of that element on the cell's terrace: 1)", "what_changes": "the metal and its face", "here": "Ir on Ir(111)"}, {"series": "A metal's adatom takes a ligand from the terrace and desorbs (the metal and its face: Ir on Ir(111); the atoms of that element that it already has: 3; its other ligands, which are O atoms: 0; the atoms of that element on the cell's terrace: 1)", "what_changes": "the element that it takes", "here": "Cl"}, {"series": "A metal's adatom takes a ligand from the terrace and desorbs (the metal and its face: Ir on Ir(111); the element that it takes: Cl; its other ligands, which are O atoms: 0; the atoms of that element on the cell's terrace: 1)", "what_changes": "the atoms of that element that it already has", "here": 3}, {"series": "A metal's adatom takes a ligand from the terrace and desorbs (the metal and its face: Ir on Ir(111); the element that it takes: Cl; the atoms of that element that it already has: 3; its other ligands, which are O atoms: 0)", "what_changes": "the atoms of that element on the cell's terrace", "here": 1}], "method": {"slab": "The slab was cut from the bulk crystal, with 4 atomic layers. The lowest 2 are held at the bulk's places. For this record DFT relaxed all but the 32 held atoms of the slab's 69 (Ir₆₅Cl₄), in a periodic cell of 10.84 by 10.84 Å at 120° (1.02 nm²) that is 25 Å high.", "dft": "Plane-wave PAW DFT, with a cutoff of 570 eV (around which the plane waves fade out), a 3×3 mesh of k-points shifted from Γ by 0.5 and 0.5 of a step, Gaussian smearing of 0.2 eV and a dipole correction. Each gas is one molecule in a box, at the same cutoff. Structures were converged on r²SCAN+rVV10's own forces, to 0.03 eV/Å unless a doubt says otherwise, by our optimiser, in which a learned potential only chooses the next point. Each energy is then a single point with a search for lower electronic states, magnetic ones included. The values in rev-vdW-DF2 and RPBE are such single points on r²SCAN+rVV10's structures, and not those methods' own minima or saddles. RPBE has no dispersion term, so can put a state that dispersion binds, as it does a large adsorbed molecule, far too high.", "search": "Paths were searched with the potential PET-MAD (PET-MAD-S 1.6, learned from r²SCAN without spin), with D3(BJ) added. From 2 choices of reacting atoms it relaxed 80 poses with the bonds half made, tried to climb from 1 of them to saddles, and drove the bonds from 10 other starts, and found 10 paths, repeats included. The choices were of these sorts: with Cl pulled along the terrace; with Cl pulled off the terrace. 2 of the lowest paths were then tried in DFT. The record gives the lowest, preferring those without side reactions. Each saddle has a negative curvature in DFT, and was followed down on both sides. A lower path, or another reaction altogether, may exist. Beside those counts, a second search from 21 new starts, with another learned potential, offered DFT one further path. A further search with the first potential set a terrace's Cl down all around the group, and pulled it in from 6 places where it came to rest. That gave no path, or none that looked clearly better, for DFT to follow. The path leaves out a move of over 1 Å on the terrace. So a learned potential tried 267 hops, turns and uptakes, in search of a whole route, with any minima that the terrace's symmetry or an exchange of like atoms relates taken as one. DFT sized 1 route, by a few steps of relaxation at new minima, and across the proposed modes of new saddles.", "zero_point_terms": "They are harmonic, from the vibrations of 10 atoms at and around the reacting bonds, with all the others held.", "warnings": "The optimiser's points go through the program's interface for dynamics, which can warn of a trajectory's energy whenever the search jumps to an unrelated structure. A real change of electronic state at a given structure shows against its single point, and is then listed as a doubt."}, "known_errors": ["This sort of step hasn't been checked against measurements. In a related check of 14 measured bonds of H, O, Cl and I atoms to metals, r²SCAN+rVV10 overbound by a mean 12% (28% in the four with a halogen), where RPBE erred by 5%.", "In 25 such steps whose site and path were searched again, from other seeds and harder, the barrier moved by a mean 0.09 eV (16%). It fell by 0.1 to 0.2 eV in four, and rose by 0.1 to 0.5 eV in six. ", "Energies are electronic ones, extrapolated to no smearing, with no zero-point, thermal or entropy terms and no spin–orbit coupling. They hold for this slab and coverage, and the slab's size wasn't varied for this case.", "The adatom stands for one that a step edge, an ion or earlier etching has supplied, and the cost of making it isn't included. Real metals often etch through a thicker reacted layer, or as dimers and trimers, which weren't calculated.", "In tests on other adsorbates, a slab of six planes bound them more strongly than this one, by a mean 0.11 eV in r²SCAN+rVV10 (5% for CO)."], "doubts": ["The leaving molecule has an open shell, for which semilocal DFT without spin–orbit coupling is less sure. That bears only on the energies to the gas."], "reacting_bonds": {"mechanism_searched": "The adatom binds one more Cl, which may also stay bound to the terrace. The path ends at the adsorbed IrCl₄, if that has a minimum, and the desorption is then given only as an energy.", "bonds_to_form": ["Ir65–Cl69"], "bonds_free_to_break_or_stay": ["Ir63–Cl69", "Ir62–Cl69"]}, "outcome": "Two saddles were found on the path. The step's largest rise is from the path's end to the products apart. At the path's end the new ligand is on 1 terrace atom.", "values": [{"quantity": "barrier", "definition": "The energy of saddle 2 less that of the surface before the step. It's the path's largest rise from a minimum to a later saddle.", "eV": {"r²SCAN+rVV10": 0.58, "rev-vdW-DF2": 0.52, "RPBE": 0.55}, "agreement": "The slab's 2 methods with dispersion span 0.06 eV, or 10% of r²SCAN+rVV10's value.", "zero_point_term_to_add_eV": {"r²SCAN+rVV10": -0.01}}, {"quantity": "reverse barrier", "definition": "The energy of saddle 2 less that of the path's end. It's the largest such rise on the way back from the path's end, from a minimum that has the new bond, and before any clearly lower one that lacks it.", "eV": {"r²SCAN+rVV10": 0.67, "rev-vdW-DF2": 0.54, "RPBE": 0.3}, "agreement": "The slab's 2 methods with dispersion span 0.13 eV, or 19% of r²SCAN+rVV10's value.", "zero_point_term_to_add_eV": {"r²SCAN+rVV10": -0.03}}, {"quantity": "largest rise", "definition": "Each method's own largest rise from one state to a later one, between the reactants and the products, among the states that it calculated. In r²SCAN+rVV10 it's from the path's end to the products apart.", "eV": {"r²SCAN+rVV10": 5.18, "rev-vdW-DF2": 4.63, "RPBE": 2.68}, "agreement": "The slab's 2 methods with dispersion span 0.55 eV, or 11% of r²SCAN+rVV10's value.", "zero_point_term_to_add_eV": {"r²SCAN+rVV10": -0.04}}, {"quantity": "reaction energy", "definition": "The energy of the products apart less that of the surface before the step. It's negative where the step releases energy. The surface after was relaxed from this path's end, and may not be in its lowest form.", "eV": {"r²SCAN+rVV10": 5.09, "rev-vdW-DF2": 4.62, "RPBE": 2.68}, "agreement": "The slab's 2 methods with dispersion agree on the sign, and span 0.47 eV, or 9% of r²SCAN+rVV10's value. RPBE, without dispersion, has the same sign as r²SCAN+rVV10.", "zero_point_term_to_add_eV": {"r²SCAN+rVV10": -0.02}}, {"quantity": "reaction energy before anything leaves", "definition": "The energy of the path's end less that of the surface before the step. The path's end may not be the adsorbed product's lowest form.", "eV": {"r²SCAN+rVV10": -0.09, "rev-vdW-DF2": -0.02, "RPBE": 0.25}, "agreement": "The slab's 2 methods with dispersion agree on the sign, and span 0.07 eV. RPBE, without dispersion, has the opposite sign to r²SCAN+rVV10.", "zero_point_term_to_add_eV": {"r²SCAN+rVV10": 0.02}}, {"quantity": "desorption energy of what leaves", "definition": "The energy of the products apart less that of the path's end. It includes the surface's relaxation afterwards, and no barrier to it was searched for. The path's end may not be the adsorbed product's lowest form.", "eV": {"r²SCAN+rVV10": 5.18, "rev-vdW-DF2": 4.63, "RPBE": 2.42}, "agreement": "The slab's 2 methods with dispersion agree on the sign, and span 0.55 eV, or 11% of r²SCAN+rVV10's value. RPBE, without dispersion, has the same sign as r²SCAN+rVV10.", "zero_point_term_to_add_eV": {"r²SCAN+rVV10": -0.04}}], "rate_constants": {"about": "log₁₀ of rates in s⁻¹ over one saddle at one site, by harmonic transition-state theory. Each takes its method's energies, and r²SCAN+rVV10's quantum vibrations of the atoms that the zero-point terms cover, with those under 50 cm⁻¹ raised to that. The spread is that of the methods with dispersion. It isn't the whole error, since tunnelling, other paths, anharmonic motion and the other atoms' entropy are left out. None is given where a barrier is too low for the theory, or from a molecule that the method binds by under 3kT. They haven't been checked against measurements, and aren't rates of growth or etching.", "tables": [{"of": "From the surface before the step over saddle 2. The products lie above this saddle, so the whole step can be far slower.", "rates": [{"celsius": 25, "log10_per_second": {"r²SCAN+rVV10": 2.9, "rev-vdW-DF2": 4.0, "RPBE": 3.5}, "spread_in_decades": 1.1}, {"celsius": 250, "log10_per_second": {"r²SCAN+rVV10": 7.1, "rev-vdW-DF2": 7.8, "RPBE": 7.5}, "spread_in_decades": 0.7}, {"celsius": 600, "log10_per_second": {"r²SCAN+rVV10": 9.4, "rev-vdW-DF2": 9.8, "RPBE": 9.6}, "spread_in_decades": 0.4}]}, {"of": "Backwards from the path's end over saddle 2.", "rates": [{"celsius": 25, "log10_per_second": {"r²SCAN+rVV10": 2.4, "rev-vdW-DF2": 4.7, "RPBE": 8.8}, "spread_in_decades": 2.3}, {"celsius": 250, "log10_per_second": {"r²SCAN+rVV10": 7.3, "rev-vdW-DF2": 8.6, "RPBE": 10.9}, "spread_in_decades": 1.3}, {"celsius": 600, "log10_per_second": {"r²SCAN+rVV10": 9.9, "rev-vdW-DF2": 10.7, "RPBE": 12.1}, "spread_in_decades": 0.8}]}]}, "notes": ["Where two minima follow each other on the path, the saddle between them wasn't located. They can differ in conformation or in bonding.", "A separate search found no form of the adsorbed product that lies more than 0.05 eV below the path's end in r²SCAN+rVV10."], "states": {"about": "All of these are r²SCAN+rVV10's, unless a key names another method. An atom's number is its place in the cell, and a bonded neighbour is any atom within about 1.3 times the sum of the covalent radii, which at a saddle can be a mere contact. Energies count from the surface before the step, with any arriving gas far away. An imaginary wavenumber is from DFT's curvature along a direction that the optimiser's model gave, so its size is a lower limit. Atoms' moments are Hirshfeld's. Where a molecule has no bound empty level, its LUMO is a state of its box. A d band's centre is taken from 10 eV below the Fermi level to 5 eV above. The dipole is the whole cell's, and is positive where its positive end is on top.", "in_order": [{"state": "the surface before the step", "is": "a minimum", "energy_eV": 0.0, "lengths_Å": {"Ir65–Cl69": 4.36, "Ir63–Cl69": 2.5, "Ir62–Cl69": 2.48}, "bonded_neighbours_Å": {"Ir62": "Cl69 2.48, 9 Ir at 2.64 to 2.79", "Ir63": "Cl69 2.50, 9 Ir at 2.63 to 2.79", "Ir65": "Cl66 2.26, Cl67 2.32, Cl68 2.32, Ir52 2.54, Ir53 2.56", "Cl69": "Ir51 2.48, Ir62 2.48, Ir63 2.50"}, "bader_charges_e": {"Ir62": 0.05, "Ir63": 0.04, "Ir65": 0.6, "Cl69": -0.35}, "work_function_eV": 5.96, "d_band_centres_from_the_fermi_level_eV": {"Ir62": -2.58, "Ir63": -2.58, "Ir65": -1.92}, "dipole_e_Å": -0.18}, {"state": "the path's start", "is": "a minimum", "energy_eV": 0.0, "lengths_Å": {"Ir65–Cl69": 4.34, "Ir63–Cl69": 2.5, "Ir62–Cl69": 2.48}}, {"state": "saddle 1", "is": "a saddle", "energy_eV": 0.33, "lengths_Å": {"Ir65–Cl69": 4.14, "Ir63–Cl69": 2.32, "Ir62–Cl69": 3.27}, "angles_deg": {"Ir63–Cl69–Ir65": 86, "Ir62–Cl69–Ir65": 117}, "imaginary_wavenumber_per_cm": 42, "bonded_neighbours_Å": {"Ir62": "9 Ir at 2.66 to 2.74", "Ir63": "Cl69 2.32, 9 Ir at 2.70 to 2.74", "Ir65": "Cl66 2.26, Cl67 2.31, Cl68 2.32, Ir52 2.54, Ir53 2.55", "Cl69": "Ir63 2.32"}, "bader_charges_e": {"Ir62": -0.02, "Ir63": 0.14, "Ir65": 0.61, "Cl69": -0.4}, "work_function_eV": 6.18, "dipole_e_Å": -0.3, "other_bonds_since_the_reactants": "Ir51–Cl69 parted"}, {"state": "intermediate 1", "is": "a minimum", "energy_eV": 0.33, "lengths_Å": {"Ir65–Cl69": 4.11, "Ir63–Cl69": 2.31, "Ir62–Cl69": 3.57}, "other_bonds_since_the_reactants": "Ir51–Cl69 parted"}, {"state": "intermediate 2", "is": "a minimum", "energy_eV": 0.18, "lengths_Å": {"Ir65–Cl69": 3.79, "Ir63–Cl69": 2.44, "Ir62–Cl69": 4.57}, "other_bonds_since_the_reactants": "Ir64–Cl69 formed, and Ir51–Cl69 parted"}, {"state": "saddle 2", "is": "a saddle", "energy_eV": 0.58, "lengths_Å": {"Ir65–Cl69": 2.71, "Ir63–Cl69": 2.72, "Ir62–Cl69": 4.43}, "angles_deg": {"Ir63–Cl69–Ir65": 131, "Ir62–Cl69–Ir65": 134}, "imaginary_wavenumber_per_cm": 107, "bonded_neighbours_Å": {"Ir62": "9 Ir at 2.67 to 2.72", "Ir63": "9 Ir at 2.67 to 2.76, Cl69 2.72", "Ir65": "Cl66 2.25, Cl68 2.32, Cl67 2.32, Cl69 2.71, Ir53 2.52, Ir52 2.78", "Cl69": "Ir52 2.34, Ir65 2.71, Ir63 2.72"}, "bader_charges_e": {"Ir62": -0.06, "Ir63": 0.01, "Ir65": 0.69, "Cl69": -0.35}, "work_function_eV": 5.89, "dipole_e_Å": -0.14, "other_bonds_since_the_reactants": "Ir52–Cl69 formed, and Ir51–Cl69 parted"}, {"state": "the path's end", "is": "a minimum", "energy_eV": -0.09, "lengths_Å": {"Ir65–Cl69": 2.33, "Ir63–Cl69": 4.0, "Ir62–Cl69": 5.43}, "bonded_neighbours_Å": {"Ir62": "9 Ir at 2.67 to 2.73", "Ir63": "9 Ir at 2.66 to 2.72", "Ir65": "Cl67 2.33, Cl66 2.33, Cl68 2.33, Cl69 2.33, Ir53 2.52", "Cl69": "Ir65 2.33, Ir52 2.45"}, "bader_charges_e": {"Ir62": -0.06, "Ir63": -0.06, "Ir65": 0.69, "Cl69": -0.39}, "work_function_eV": 5.34, "dipole_e_Å": 0.17, "other_bonds_since_the_reactants": "Ir52–Cl69, Ir57–Cl67 and Ir58–Cl66 formed, and Ir51–Cl69, Ir52–Ir65 and Ir56–Cl67 parted"}, {"state": "the surface after the step", "is": "a minimum", "bonded_neighbours_Å": {"Ir62": "9 Ir at 2.68 to 2.71", "Ir63": "9 Ir at 2.68 to 2.71"}, "bader_charges_e": {"Ir62": -0.07, "Ir63": -0.07}, "work_function_eV": 5.63, "dipole_e_Å": 0.01}, {"state": "the leaving gas", "is": "a molecule of IrCl₄", "lengths_Å": {"Ir65–Cl69": 2.22}, "bonded_neighbours_Å": {"Ir65": "Cl69 2.22, Cl67 2.22, Cl66 2.22, Cl68 2.22", "Cl69": "Ir65 2.22"}, "bader_charges_e": {"Ir65": 1.22, "Cl69": -0.3}, "moments_muB": {"molecule": 3.0, "Ir65": 1.73, "Cl66": 0.32, "Cl67": 0.32, "Cl68": 0.32}, "homo_lumo_gap_eV": {"r²SCAN+rVV10": 1.35}}]}, "structures": {"about": "Positions in Å of the reacting groups and the atoms that hold them, with the vacuum along +z. The minima and saddles are r²SCAN+rVV10's. The slab is periodic in its plane, so two bonded atoms may be printed a cell apart.", "the path's start": "Ir49 -0.05 6.29 12.60; Ir51 2.74 1.56 12.57; Ir52 1.33 3.93 12.66; Ir53 2.71 6.29 12.68; Ir56 4.12 3.90 12.61; Ir57 5.43 6.27 12.55; Ir58 4.03 8.59 12.56; Ir62 1.35 -0.83 12.59; Ir63 -0.04 1.59 12.58; Ir65 2.00 5.07 14.82; Cl66 1.92 4.94 17.07; Cl67 4.02 3.94 14.96; Cl68 0.01 6.24 14.96; Cl69 1.37 0.78 14.48", "saddle 1": "Ir49 -0.05 6.29 12.60; Ir51 2.73 1.54 12.55; Ir52 1.34 3.92 12.66; Ir53 2.72 6.29 12.68; Ir56 4.12 3.89 12.61; Ir57 5.44 6.28 12.55; Ir58 4.05 8.59 12.56; Ir62 1.36 -0.81 12.56; Ir63 0.00 1.57 12.62; Ir65 2.02 5.08 14.81; Cl66 2.00 5.06 17.07; Cl67 4.02 3.91 14.95; Cl68 0.02 6.25 14.95; Cl69 0.38 1.27 14.88", "saddle 2": "Ir49 -0.05 6.29 12.61; Ir51 2.73 1.52 12.54; Ir52 1.35 3.91 12.66; Ir53 2.73 6.28 12.66; Ir56 4.12 3.89 12.61; Ir57 5.44 6.28 12.55; Ir58 4.06 8.61 12.57; Ir62 1.36 -0.79 12.56; Ir63 0.00 1.54 12.60; Ir65 2.16 5.33 14.91; Cl66 2.90 6.61 16.61; Cl67 4.11 4.07 14.98; Cl68 0.12 6.43 14.97; Cl69 0.76 3.01 14.75", "the path's end": "Ir49 -0.02 6.28 12.63; Ir51 2.72 1.54 12.55; Ir52 1.37 3.89 12.64; Ir53 2.71 6.26 12.54; Ir56 4.09 3.86 12.53; Ir57 5.45 6.23 12.63; Ir58 4.06 8.64 12.63; Ir62 1.36 -0.78 12.57; Ir63 0.00 1.57 12.57; Ir65 2.70 6.25 15.06; Cl66 3.41 8.47 14.99; Cl67 4.97 5.73 14.99; Cl68 0.42 6.75 15.01; Cl69 1.98 4.03 15.01"}, "run_times": ["search for an adatom's site with the learned potential PET-MAD and D3(BJ), 2 runs (69 atoms): 479 to 852 s each on 16 vCPUs (AMD EPYC, Intel Xeon).", "r²SCAN+rVV10 relaxation, with the learned potential PET-MAD choosing the steps, 8 runs (64 to 69 atoms): 129 to 1,517 s each on 16 vCPUs (AMD EPYC, Intel Xeon).", "r²SCAN+rVV10 single point, with a search for lower electronic states, 14 runs (64 to 69 atoms): 615 to 5,940 s each on 16 vCPUs (AMD EPYC, Intel Xeon, Intel Xeon 6975P-C).", "r²SCAN+rVV10 relaxations of a molecule in the DFT code, from several shapes and spins (5 atoms): 1,867 s on 8 vCPUs (AMD EPYC).", "search for the step's paths with the learned potential PET-MAD and D3(BJ) (69 atoms): 407 s on 16 vCPUs (AMD EPYC).", "starts for a second search with the learned potential PET-MAD and D3(BJ) (69 atoms): 267 s on 8 vCPUs (AMD EPYC).", "searches for saddles and their ends with a learned potential, and not DFT, 6 runs (69 atoms): 76 to 129 s each on one shared H100.", "single points on a second search's paths with the learned potential PET-MAD and D3(BJ) (69 atoms): 67 s on 4 vCPUs (AMD EPYC).", "r²SCAN+rVV10 search for saddles and their ends in the DFT code, with the learned potential PET-MAD choosing the steps (69 atoms): 16,093 s on 16 vCPUs (AMD EPYC).", "r²SCAN+rVV10 relaxation of a molecule in the DFT code, with the learned potential PET-MAD choosing the steps, 2 runs (5 atoms): 54 to 368 s each on 8 vCPUs (AMD EPYC, Intel Xeon).", "r²SCAN+rVV10 single point of a molecule in the DFT code, with a search for lower electronic states, 2 runs (5 atoms): 49 to 152 s each on 8 vCPUs (AMD EPYC, Intel Xeon).", "rev-vdW-DF2 single point of a molecule in the DFT code, with a search for lower electronic states (5 atoms): 65 s on 8 vCPUs (AMD EPYC).", "RPBE single point of a molecule in the DFT code, with a search for lower electronic states (5 atoms): 31 s on 8 vCPUs (AMD EPYC).", "rev-vdW-DF2 single point, with a search for lower electronic states, 2 runs (69 atoms): 507 to 518 s each on 16 vCPUs (AMD EPYC).", "RPBE single point, with a search for lower electronic states, 2 runs (69 atoms): 351 to 1,102 s each on 16 vCPUs (AMD EPYC, Intel Xeon).", "rev-vdW-DF2 single points on 4 structures in the DFT code, with a search for lower electronic states (69 atoms): 3,919 s on 16 vCPUs (Intel Xeon).", "RPBE single points on 4 structures in the DFT code, with a search for lower electronic states (69 atoms): 6,879 s on 16 vCPUs (Intel Xeon).", "r²SCAN+rVV10 force constants by finite differences in the DFT code, 5 runs (64 to 69 atoms): 980 to 7,036 s each on 16 vCPUs (AMD EPYC, Intel Xeon).", "r²SCAN+rVV10 force constants by finite differences in the DFT code (5 atoms): 296 s on 8 vCPUs (AMD EPYC).", "search for paths from an adatom's other sides with the learned potential PET-MAD and D3(BJ) (69 atoms): 1,696 s on 16 vCPUs (AMD EPYC).", "relaxations with a learned potential, and not DFT (69 atoms): 1 s on one shared H100.", "r²SCAN+rVV10 rough relaxation of a proposed saddle across its mode in the DFT code, with the learned potential PET-MAD choosing the steps, 2 runs (69 atoms): 74 to 118 s each on 16 vCPUs (AMD EPYC, Intel Xeon).", "r²SCAN+rVV10 rough relaxation of a proposed minimum in the DFT code, with the learned potential PET-MAD choosing the steps (69 atoms): 158 s on 16 vCPUs (AMD EPYC 9755)."]}